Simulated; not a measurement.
{"title": "Selective deposition: binding and first reactions of SiH₃(nBu) [butylsilane] on amorphous Si₃N₄ with 4.3 NH₂ and 4.3 NH per nm²", "notation": "A star marks what is bound to the surface. nBu is butyl.", "series": [{"series": "Selective deposition: SiH₃(nBu) [butylsilane] on each surface", "what_changes": "the surface"}, {"series": "Selective deposition: each inhibitor on amorphous Si₃N₄ with 4.3 NH₂ and 4.3 NH per nm²", "what_changes": "the inhibitor"}], "method": {"slab": "The slab was cut from a glass that learned NEP potentials quenched from the melt, and that r²SCAN+rVV10 relaxed to zero stress. Its lower part is held, and the cut bonds there are capped with H. The learned PET-MAD-S 1.6 annealed both the glass and the slab's top, and r²SCAN+rVV10 then chose among several forms. For this record DFT relaxed all but the 39 held atoms of the slab's 105 (Si₃₁N₄₆H₂₈), in a periodic cell of 10.73 by 10.87 Å at 87° (1.16 nm²) that is 32.5 Å high.", "dft": "Plane-wave PAW DFT, with a cutoff of 510 eV (around which the plane waves fade out), the Γ point alone, Gaussian smearing of 0.01 eV and a dipole correction. Each gas is one molecule in a box, at the same cutoff. Structures were converged on r²SCAN+rVV10's own forces, to 0.03 eV/Å unless a doubt says otherwise, by our optimiser, in which a learned potential only chooses the next point. Each energy is then a single point with a search for lower electronic states, magnetic ones included. The values in HSE06-D3(BJ), optB88-vdW, rev-vdW-DF2 and ωB97M-V are such single points on r²SCAN+rVV10's structures, and not those methods' own minima or saddles.", "search_for_poses": "Poses of the whole molecule were proposed by the learned potential PET-MAD-S 1.6.0 and another learned potential, from 240 starts and by brief heating. DFT relaxed 6 of the lowest. The bound state is the lowest that stayed whole, of those and of the reactions' own starts, and a lower one may exist.", "search_for_reactions": "The sorts of reaction were chosen by rule, from the molecule's groups and the face's sites. Each was searched with the potential PET-MAD (PET-MAD-S 1.6, learned from r²SCAN without spin), with D3(BJ) added, from many docked starts at a few sites of each kind and from the lowest poses, by climbing from half-made bonds and by driving them. A second search with a learned potential proposed further paths. DFT followed the likeliest paths of the likeliest sorts, going by their tops and by how firmly their products are held. A product is its own path's, and a lower one may lie at another site. A saddle has a negative curvature in DFT, and was followed down on both sides. No barrier was searched for between the gas, the bound state and a path's own start. A lower path, or another reaction altogether, may exist.", "warnings": "The optimiser's points go through the program's interface for dynamics, which can warn of a trajectory's energy whenever the search jumps to an unrelated structure. A real change of electronic state at a given structure shows against its single point, and is then listed as a doubt.", "states": "All of these are r²SCAN+rVV10's, unless a key names another method. An atom's number is its place in the cell, and a bonded neighbour is any atom within about 1.3 times the sum of the covalent radii, which at a saddle can be a mere contact. Energies count from the surface before the step, with any arriving gas far away. An imaginary wavenumber is from DFT's curvature along a direction that the optimiser's model gave, so its size is a lower limit. A slab's gap and edges are those of the whole thin slab at its k-points, surface states and underside included, so they aren't the material's own. Where a molecule has no bound empty level, its LUMO is a state of its box. The dipole is the whole cell's, and is positive where its positive end is on top. Lists of vibrations hold the other atoms still, and so can give a smaller imaginary one. Positions are those of the molecule and the atoms that hold it, with the vacuum along +z."}, "known_errors": ["This method's transition states missed our check against measurements: r²SCAN+rVV10 put 18 of 19, mostly of small molecules on silicon and metals, lower against the gas than experiments do, and was off by 0.38 eV on average (76% of their mean size, or 3.7 decades in a rate at 250 °C), and rev-vdW-DF2 by 0.30 eV (59%). A second check judged r²SCAN+rVV10's mean errors by pass marks that we fixed beforehand. Its measurements are mostly of small molecules, and its desorptions mostly of weakly bound ones, near 200 K. The 55 free-energy barriers to desorption from metals were 22% off, mostly too high, which passes, but is no better than guessing one value for all (rev-vdW-DF2 was 30% off, mostly too low, and misses). Without Au and Ag r²SCAN+rVV10's error is 32%, which would miss. The 31 on bare oxides and graphite were 18% off, which passes (rev-vdW-DF2 was 29% off, and misses). The 20 prefactors of desorption were 1.5 decades off, mostly too high, which only just passes, but is no better than guessing one value for all. The 16 free-energy barriers to a first reaction on metals were 26% off, mostly too low, which misses (rev-vdW-DF2 was 26% off, mostly too low, and misses). The 14 free-energy barriers to a layer's decomposition on metals were 51% off, mostly too high, which misses, and is no better than guessing one value for all (rev-vdW-DF2 was 50% off, and misses). The worst was four times too high, in a perfect layer that left its fragments no free site, and 3 more layers gave no value. The 10 chances that a precursor reacts at a collision were 4.2 decades off, too high in 8, which misses, and is no better than guessing one value for all (rev-vdW-DF2 was 4.0 decades off, too high in 8, and misses). About half of those references are our estimates from the dose that saturates a face, whereas the calculation is for its best site. The 12 chances that H₂ or CH₄ reacts at a collision with a metal were 1.6 decades off, too high in 12, which passes (rev-vdW-DF2 was 1.0 decades off, too high in 10, and passes). The 43 full layers' densities were 27% off, which misses. On metals the outcome was right for 42 of 43 molecules that react on heating, and 18 of 27 that leave whole, which misses. Another 5 of its slowest cases hadn't ended. No rate was checked for a precursor of Mo, Ru or Hf, on a native oxide, or for any precursor on a layer.", "In r²SCAN+rVV10, 39 bound states moved by 0.02 eV on average (1% of the binding), and by 0.2 eV at most. The tops of 34 fastest reactions moved by 0.11 eV (11% of the barrier): four were lower by 0.1 to 0.5 eV, and three were higher, the worst by 0.8 and 1.2 eV. Once a slower reaction's top fell by 0.5 eV, which made it the fastest. Both searches share their potentials and their rules for sites, so they can miss the same path.", "Outside the rates, energies are electronic ones, extrapolated to no smearing, with no zero-point, thermal or entropy terms and no spin–orbit coupling. They hold for this slab and coverage, and the slab's size wasn't varied for this case.", "The face is one ideal slab, without steps, defects or impurities other than any that its description names, and it carries one such molecule in each cell.", "These are calculated steps on ideal slabs, and no forecast of whether or where a film grows, even where the methods agree. A rule that we built on such steps called 22 of 50 published cases of selective deposition rightly (44%), where always saying “no selectivity” gets 25.", "The Si₃N₄ slab isn't in its lowest form. The values here count from the slab as it was prepared, unless they say otherwise."], "doubts": ["This is one patch of 1.2 nm² of one glass, whose sites differ from each other and from other patches'. Its top has tetrahedra that share an edge, which may be unusually reactive."], "binding": {"value": {"quantity": "adsorption energy, which is negative where it binds. With its sign turned it's the barrier to desorption, if none lies in the way of adsorption", "eV": {"r²SCAN+rVV10": -0.66, "HSE06-D3(BJ)": -0.81, "optB88-vdW": -0.81, "rev-vdW-DF2": -0.6, "ωB97M-V": -0.77}, "agreement": "The slab's 5 methods with dispersion agree on the sign, and span 0.21 eV, or 32% of r²SCAN+rVV10's value."}, "relaxed_poses_above_the_lowest_in_r²SCAN+rVV10_eV": "0.00, 0.00, 0.00, 0.04, 0.22, 0.24. These are the relaxations' own energies, before any search for a lower magnetic state.", "held_by": "no bond or hydrogen bond, going by distances", "shortest_distances_Å": {"its Si to the face's N": 3.16}, "states": {"the surface alone": {"bonded_neighbours_Å": {"N97": "H98 1.01, H99 1.01, Si63 1.72", "H101": "N100 1.01"}, "bader_charges_e": {"N97": -1.57, "H101": 0.38}, "gap_eV": {"r²SCAN+rVV10": 3.77, "HSE06-D3(BJ)": 4.4}, "band_edges_from_the_vacuum_eV": {"r²SCAN+rVV10": {"highest_filled": -4.53, "lowest_empty": -0.76}, "HSE06-D3(BJ)": {"highest_filled": -5.15, "lowest_empty": -0.75}}, "dipole_e_Å": 0.48}, "the free molecule": {"bonded_neighbours_Å": {"Si106": "H109 1.49, H107 1.49, H108 1.49, C113 1.87"}, "bader_charges_e": {"Si106": 2.8}, "homo_lumo_gap_eV": {"r²SCAN+rVV10": 7.19, "HSE06-D3(BJ)": 7.49}}, "the bound molecule": {"bonded_neighbours_Å": {"N97": "H98 1.01, H99 1.01, Si63 1.73", "H101": "N100 1.01", "Si106": "H108 1.48, H109 1.49, H107 1.50, C113 1.87"}, "bader_charges_e": {"N97": -1.55, "H101": 0.38, "Si106": 2.8, "sum over the atoms from the gas": -0.03}, "gap_eV": {"r²SCAN+rVV10": 3.87, "HSE06-D3(BJ)": 4.54}, "dipole_e_Å": 0.39}}, "vibrations": {"method": "r²SCAN+rVV10, harmonic, with imaginary wavenumbers written as negative", "moving_atoms": "C4H12Si", "zero_point_energy_less_the_reactants_eV": 0.03, "wavenumbers_per_cm": [3082, 3074, 3065, 3036, 3014, 3005, 3004, 2993, 2979, 2235, 2206, 2131, 1504, 1493, 1484, 1471, 1436, 1390, 1374, 1337, 1316, 1301, 1221, 1193, 1096, 1064, 1036, 1012, 976, 941, 916, 898, 891, 772, 753, 723, 623, 528, 388, 313, 297, 271, 167, 148, 132, 93, 79, 71, 61, 37, 29]}, "positions_Å": "Si63 1.46 4.26 12.39; N97 1.52 4.98 13.96; H98 1.04 5.87 14.05; H99 1.26 4.36 14.72; N100 7.06 7.67 14.04; H101 6.44 6.91 14.29; Si106 4.28 5.44 15.44; H107 5.65 5.43 16.06; H108 4.49 5.70 14.00; H109 3.73 4.07 15.65; C110 4.05 10.63 16.74; C111 3.27 9.32 16.81; C112 4.00 8.17 16.11; C113 3.32 6.81 16.27; H114 4.17 10.94 15.70; H115 5.04 10.52 17.18; H116 3.54 11.42 17.28; H117 2.28 9.45 16.36; H118 3.11 9.04 17.86; H119 5.03 8.12 16.49; H120 4.09 8.41 15.04; H121 3.22 6.57 17.34; H122 2.31 6.83 15.87"}, "reactions": [{"sort": "exchange of its H with the face's N–H", "equation": "N–H* + SiH₃(nBu) → N–SiH₂(nBu)* + H₂", "reacting_bonds": {"where_the_path's_search_began": "at an NH₂ bonded to one Si, with that group's own hydrogen", "bonds_to_form": ["H99–H109", "Si106–N97"], "bonds_to_break": ["N97–H99", "Si106–H109"]}, "outcome": "One saddle was found on the path.", "values": [{"quantity": "barrier, from the bound molecule to the highest saddle", "eV": {"r²SCAN+rVV10": 1.54, "HSE06-D3(BJ)": 1.55, "optB88-vdW": 1.6, "rev-vdW-DF2": 1.52, "ωB97M-V": 1.72}, "agreement": "The slab's 5 methods with dispersion span 0.20 eV, or 13% of r²SCAN+rVV10's value."}, {"quantity": "energy of the highest saddle, from the reactants apart", "eV": {"r²SCAN+rVV10": 0.88, "HSE06-D3(BJ)": 0.74, "optB88-vdW": 0.8, "rev-vdW-DF2": 0.93, "ωB97M-V": 0.95}, "agreement": "The slab's 5 methods with dispersion agree on the sign, and span 0.21 eV, or 24% of r²SCAN+rVV10's value."}, {"quantity": "reaction energy with all the products on the surface, from the reactants apart", "eV": {"r²SCAN+rVV10": -0.93, "HSE06-D3(BJ)": -1.04, "optB88-vdW": -1.1, "rev-vdW-DF2": -0.88, "ωB97M-V": -1.03}, "agreement": "The slab's 5 methods with dispersion agree on the sign, and span 0.22 eV, or 24% of r²SCAN+rVV10's value."}, {"quantity": "reaction energy with the by-product in the gas, from the reactants apart", "eV": {"r²SCAN+rVV10": -0.86, "HSE06-D3(BJ)": -0.96, "optB88-vdW": -1.02, "rev-vdW-DF2": -0.82, "ωB97M-V": -0.95}, "agreement": "The slab's 5 methods with dispersion agree on the sign, and span 0.20 eV, or 23% of r²SCAN+rVV10's value."}, {"quantity": "desorption energy of the by-product, which includes the surface's relaxation afterwards, with no barrier searched for", "eV": {"r²SCAN+rVV10": 0.07, "HSE06-D3(BJ)": 0.08, "optB88-vdW": 0.08, "rev-vdW-DF2": 0.06, "ωB97M-V": 0.08}, "agreement": "The slab's 5 methods with dispersion agree on the sign, and span 0.02 eV, about a value near zero."}], "states": [{"state": "the path's start", "is": "a minimum", "energy_eV": -0.66, "lengths_Å": {"H99–H109": 2.67, "Si106–N97": 3.17, "N97–H99": 1.01, "Si106–H109": 1.49}, "bonded_neighbours_Å": {"N97": "H98 1.01, H99 1.01, Si63 1.73", "H99": "N97 1.01", "Si106": "H108 1.48, H109 1.49, H107 1.50, C113 1.87", "H109": "Si106 1.49"}, "bader_charges_e": {"N97": -1.55, "H99": 0.38, "Si106": 2.8, "H109": -0.7, "sum over the atoms from the gas": -0.02}, "gap_eV": {"r²SCAN+rVV10": 3.87, "HSE06-D3(BJ)": 4.54}, "dipole_e_Å": 0.39}, {"state": "the saddle", "is": "a saddle", "energy_eV": 0.88, "lengths_Å": {"H99–H109": 1.17, "Si106–N97": 1.85, "N97–H99": 1.21, "Si106–H109": 1.87}, "angles_deg": {"N97–H99–H109": 138, "Si106–H109–H99": 74, "H99–N97–Si106": 74, "H109–Si106–N97": 73}, "imaginary_wavenumber_per_cm": 1264, "bonded_neighbours_Å": {"N97": "H98 1.02, H99 1.21, Si63 1.79, Si106 1.85", "H99": "N97 1.21", "Si106": "H107 1.49, H108 1.53, H109 1.87, N97 1.85, C113 1.89", "H109": "Si106 1.87"}, "bader_charges_e": {"N97": -1.8, "H99": 0.39, "Si106": 2.88, "H109": -0.57}, "gap_eV": {"r²SCAN+rVV10": 4.02, "HSE06-D3(BJ)": 4.75}, "dipole_e_Å": 0.07}, {"state": "the path's end", "is": "a minimum", "energy_eV": -0.93, "lengths_Å": {"H99–H109": 0.74, "Si106–N97": 1.72, "N97–H99": 3.07, "Si106–H109": 3.6}, "bonded_neighbours_Å": {"N97": "H98 1.01, Si106 1.72, Si63 1.73", "H99": "H109 0.74", "Si106": "H107 1.49, H108 1.50, N97 1.72, C113 1.88", "H109": "H99 0.74"}, "bader_charges_e": {"N97": -1.99, "H99": 0.02, "Si106": 2.94, "H109": -0.02}, "gap_eV": {"r²SCAN+rVV10": 3.96, "HSE06-D3(BJ)": 4.63}, "dipole_e_Å": 0.35}, {"state": "the surface after the step", "is": "a minimum", "lengths_Å": {"Si106–N97": 1.72}, "bonded_neighbours_Å": {"N97": "H98 1.01, Si106 1.72, Si63 1.74", "Si106": "H107 1.49, H108 1.50, N97 1.72, C113 1.88"}, "bader_charges_e": {"N97": -1.99, "Si106": 2.94}, "gap_eV": {"r²SCAN+rVV10": 3.93, "HSE06-D3(BJ)": 4.6}, "band_edges_from_the_vacuum_eV": {"r²SCAN+rVV10": {"highest_filled": -4.7, "lowest_empty": -0.77}, "HSE06-D3(BJ)": {"highest_filled": -5.32, "lowest_empty": -0.73}}, "dipole_e_Å": 0.36}, {"state": "the leaving gas", "is": "a molecule of H₂", "lengths_Å": {"H99–H109": 0.74}, "bonded_neighbours_Å": {"H99": "H109 0.74", "H109": "H99 0.74"}, "bader_charges_e": {"H99": 0.0, "H109": 0.0}, "homo_lumo_gap_eV": {"r²SCAN+rVV10": 10.91, "HSE06-D3(BJ)": 11.49}}], "vibrations_at_its_top": {"method": "r²SCAN+rVV10, harmonic, with imaginary wavenumbers written as negative", "moving_atoms": "C4H14NSi", "zero_point_energy_less_the_reactants_eV": -0.08, "wavenumbers_per_cm": [3406, 3090, 3079, 3046, 3031, 3010, 3007, 2995, 2988, 2978, 2140, 1974, 1829, 1499, 1497, 1491, 1482, 1479, 1471, 1428, 1390, 1368, 1328, 1309, 1295, 1219, 1196, 1106, 1099, 1075, 1065, 1029, 1016, 942, 926, 899, 868, 800, 771, 747, 710, 662, 657, 592, 559, 510, 383, 320, 248, 226, 193, 173, 170, 130, 87, 72, 67, 51, 37, -1264]}, "positions_Å": {"the saddle": "Si63 1.45 4.25 12.35; N97 1.49 5.05 13.94; H98 1.17 6.02 13.82; H99 1.03 4.66 14.99; Si106 2.90 5.05 15.14; H107 3.40 3.71 15.55; H108 4.00 5.41 14.14; H109 1.38 4.53 16.10; C110 4.84 9.97 16.43; C111 3.78 8.93 16.74; C112 3.96 7.64 15.94; C113 2.93 6.56 16.27; H114 4.78 10.28 15.39; H115 5.84 9.58 16.62; H116 4.71 10.86 17.05; H117 2.78 9.34 16.52; H118 3.78 8.69 17.81; H119 4.97 7.25 16.12; H120 3.92 7.87 14.87; H121 3.05 6.21 17.30; H122 1.92 6.98 16.25", "the surface after the step": "Si63 1.45 4.27 12.39; N97 1.47 5.00 13.97; H98 0.98 5.89 13.97; Si106 2.80 4.96 15.05; H107 2.85 3.67 15.79; H108 4.12 5.06 14.35; C110 4.52 9.87 16.49; C111 3.47 8.80 16.76; C112 3.68 7.55 15.91; C113 2.70 6.41 16.24; H114 4.46 10.22 15.46; H115 5.53 9.48 16.66; H116 4.39 10.74 17.14; H117 2.48 9.21 16.56; H118 3.48 8.52 17.82; H119 4.70 7.19 16.06; H120 3.61 7.81 14.85; H121 2.88 6.06 17.27; H122 1.67 6.79 16.25"}}], "rates": {"about": "Rates are by transition-state theory, from each named method's energies on r²SCAN+rVV10's structures, with a value for each temperature. The spread is the range of the methods' logarithms. rev-vdW-DF2 and optB88-vdW are close kin, so their agreement shows little. Gases are ideal, with their translation, rigid rotation, symmetry number and spin. Calculated vibrations are r²SCAN+rVV10's harmonic ones, of the whole molecule and of the surface's light atoms that it engages. A small imaginary one counts as real, and any under 50 cm⁻¹ is raised to that. Every site is taken to cover 0.2 nm², to match the calculated one, to ignore its neighbours and to trap each molecule that strikes it while it's empty. Desorption follows from that by detailed balance. “At once” marks a constant over kT/h, about 10¹³ s⁻¹, where this theory fails and no spread is given. A reaction's rate is how fast an unreacted site is converted for good, if that were its only reaction. A product can fall back until its by-product leaves, or until a further step uses it up, which is assumed to take a second. Only the time that a site spends unreacted is counted, so a rate can exceed that step's. The rate includes the wait for a molecule, so it can't exceed the collisions, and methods that all reach that limit may still differ on the barrier. Tunnelling, other conformers and a weakly bound molecule's free gliding are left out, so the spread isn't the whole error. These are single steps on an ideal face, and not rates of growth.", "celsius": [150, 250, 350, 450], "gas_pressure_Pa": 10, "log10_collisions_with_a_site_per_second": [4.4, 4.4, 4.4, 4.3], "the_whole_molecule": {"vibrations": "calculated", "entropy_of_adsorption_J_per_mol_K_at_250_C_and_1_bar": -176, "desorption": {"log10_prefactor_per_second_at_250_C": 17.4, "arrhenius_activation_energy_eV_at_250_C": {"r²SCAN+rVV10": 0.55, "rev-vdW-DF2": 0.49, "optB88-vdW": 0.7, "HSE06-D3(BJ)": 0.7, "ωB97M-V": 0.66}, "log10_rate_constant_per_second": {"r²SCAN+rVV10": [10.8, 12.1, 12.9, "at once"], "rev-vdW-DF2": [11.5, 12.6, "at once", "at once"], "optB88-vdW": [9.0, 10.6, 11.7, 12.5], "HSE06-D3(BJ)": [9.0, 10.6, 11.7, 12.4], "ωB97M-V": [9.5, 11.0, 12.0, 12.7], "spread": [2.5, 2.0, null, null]}}, "log10_share_of_sites_taken_if_it_did_not_react": {"r²SCAN+rVV10": [-6.4, -7.7, -8.6, -9.2], "rev-vdW-DF2": [-7.1, -8.3, -9.0, -9.6], "optB88-vdW": [-4.6, -6.3, -7.4, -8.1], "HSE06-D3(BJ)": [-4.6, -6.2, -7.3, -8.1], "ωB97M-V": [-5.1, -6.6, -7.7, -8.4], "spread": [2.5, 2.1, 1.7, 1.5]}}, "reactions": [{"equation": "N–H* + SiH₃(nBu) → N–SiH₂(nBu)* + H₂", "vibrations": "calculated", "over_its_transition_state_from_the_bound_molecule": {"log10_prefactor_per_second_at_250_C": 11.6, "arrhenius_activation_energy_eV_at_250_C": {"r²SCAN+rVV10": 1.39, "rev-vdW-DF2": 1.38, "optB88-vdW": 1.46, "HSE06-D3(BJ)": 1.4, "ωB97M-V": 1.58}, "log10_rate_constant_per_second": {"r²SCAN+rVV10": [-5.0, -1.8, 0.3, 1.9], "rev-vdW-DF2": [-4.8, -1.7, 0.4, 2.0], "optB88-vdW": [-5.8, -2.5, -0.2, 1.4], "HSE06-D3(BJ)": [-5.1, -1.9, 0.3, 1.8], "ωB97M-V": [-7.1, -3.6, -1.1, 0.6], "spread": [2.3, 1.9, 1.5, 1.4]}}, "log10_reverse_rate_constant_per_second": {"r²SCAN+rVV10": [-11.1, -7.1, -4.3, -2.4], "rev-vdW-DF2": [-11.1, -7.1, -4.4, -2.4], "optB88-vdW": [-12.2, -7.9, -5.1, -3.0], "HSE06-D3(BJ)": [-10.7, -6.7, -4.1, -2.2], "ωB97M-V": [-13.2, -8.7, -5.8, -3.6], "spread": [2.5, 2.0, 1.7, 1.4]}, "desorption_of_its_by_product": {"log10_prefactor_per_second_at_250_C": 12.7, "log10_rate_constant_per_second": {"r²SCAN+rVV10": ["at once", 12.9, 12.9, 12.8], "rev-vdW-DF2": ["at once", 13.0, 12.9, 12.9], "optB88-vdW": [12.8, 12.8, 12.8, 12.7], "HSE06-D3(BJ)": [12.8, 12.8, 12.8, 12.7], "ωB97M-V": [12.8, 12.8, 12.8, 12.7], "spread": [null, 0.2, 0.1, 0.2]}}, "log10_chance_that_a_colliding_molecule_reacts_before_it_leaves": {"r²SCAN+rVV10": [-15.8, -13.9, -12.6, -11.6], "rev-vdW-DF2": [-16.3, -14.3, -12.9, -11.9], "optB88-vdW": [-14.8, -13.1, -11.9, -11.0], "HSE06-D3(BJ)": [-14.1, -12.5, -11.4, -10.6], "ωB97M-V": [-16.7, -14.6, -13.2, -12.1], "spread": [2.6, 2.1, 1.8, 1.5]}, "log10_rate_per_site_per_second": {"r²SCAN+rVV10": [-11.4, -9.5, -8.2, -7.3], "rev-vdW-DF2": [-11.9, -9.9, -8.6, -7.6], "optB88-vdW": [-10.4, -8.7, -7.6, -6.7], "HSE06-D3(BJ)": [-9.7, -8.1, -7.1, -6.3], "ωB97M-V": [-12.2, -10.2, -8.8, -7.8], "spread": [2.5, 2.1, 1.7, 1.5]}}]}, "run_times": ["placing of the adsorbate's starts, by geometry alone: 5 s on 4 vCPUs (Intel Xeon).", "relaxations with a learned potential, and not DFT, 2 runs (122 atoms): 1 to 50 s each on one shared H100.", "anneals by molecular dynamics, and relaxations with a learned potential, and not DFT, 2 runs (120 to 122 atoms): 42 to 47 s each on one shared H100.", "search for poses with the learned potential PET-MAD-S 1.6.0 and D3 (122 atoms): 2,640 s on 16 vCPUs (AMD EPYC).", "r²SCAN+rVV10 relaxation, with the learned potential PET-MAD choosing the steps, 10 runs (105 to 122 atoms): 31 to 164 s each on 16 vCPUs (AMD EPYC, Intel Xeon).", "r²SCAN+rVV10 single point, with a search for lower electronic states, 8 runs (105 to 122 atoms): 36 to 121 s each on 16 vCPUs (AMD EPYC, Intel Xeon).", "r²SCAN+rVV10 relaxation of a molecule in the DFT code, with the learned potential PET-MAD choosing the steps, 2 runs (2 to 17 atoms): 23 to 37 s each on 8 vCPUs (AMD EPYC, Intel Xeon).", "r²SCAN+rVV10 single point of a molecule in the DFT code, with a search for lower electronic states, 2 runs (2 to 17 atoms): 24 to 56 s each on 8 vCPUs (AMD EPYC, Intel Xeon).", "search for the step's paths with the learned potential PET-MAD and D3(BJ) (122 atoms): 7,312 s on 16 vCPUs (AMD EPYC).", "first guesses at the step's saddles with the learned potential PET-MAD and D3(BJ) (122 atoms): 724 s on 16 vCPUs (AMD EPYC).", "searches for saddles and their ends with a learned potential, and not DFT, 3 runs (122 atoms): 58 to 279 s each on one shared H100.", "turning groups about their bonds, with no energies: 3 s on 4 vCPUs (AMD EPYC).", "checks of the proposed structures with the learned potential PET-MAD and D3(BJ) (122 atoms): 411 s on 8 vCPUs (AMD EPYC).", "r²SCAN+rVV10 search for saddles and their ends in the DFT code, with the learned potential PET-MAD choosing the steps (122 atoms): 1,370 s on 32 vCPUs (Intel Xeon).", "rev-vdW-DF2 single point of a molecule in the DFT code, with a search for lower electronic states, 2 runs (2 to 17 atoms): 31 to 69 s each on 8 vCPUs (Intel Xeon).", "optB88-vdW single point of a molecule in the DFT code, with a search for lower electronic states, 2 runs (2 to 17 atoms): 29 to 72 s each on 8 vCPUs (Intel Xeon).", "HSE06-D3(BJ) single point of a molecule in the DFT code, with a search for lower electronic states, 2 runs (2 to 17 atoms): 27 to 99 s each on 8 vCPUs (Intel Xeon).", "ωB97M-V single point of a molecule in the DFT code, with a search for lower electronic states, 2 runs (2 to 17 atoms): 80 to 255 s each on 8 vCPUs (Intel Xeon).", "rev-vdW-DF2 single point, with a search for lower electronic states, 2 runs (105 to 122 atoms): 25 to 46 s each on 16 vCPUs (AMD EPYC).", "optB88-vdW single point, with a search for lower electronic states, 2 runs (105 to 122 atoms): 31 to 149 s each on 16 vCPUs (AMD EPYC, Intel Xeon).", "HSE06-D3(BJ) single point, with a search for lower electronic states (105 atoms): 18 s on one H200.", "ωB97M-V single point, with a search for lower electronic states (105 atoms): 30 s on one H100.", "rev-vdW-DF2 single points on 4 structures in the DFT code, with a search for lower electronic states (122 atoms): 456 s on 16 vCPUs (Intel Xeon).", "optB88-vdW single points on 4 structures in the DFT code, with a search for lower electronic states (122 atoms): 192 s on 16 vCPUs (AMD EPYC).", "HSE06-D3(BJ) single points on 4 structures in the DFT code, with a search for lower electronic states (122 atoms): 1,859 s on 16 vCPUs (Intel Xeon).", "ωB97M-V single points on 4 structures in the DFT code, with a search for lower electronic states (122 atoms): 3,974 s on 16 vCPUs (Intel Xeon).", "r²SCAN+rVV10 force constants by finite differences in the DFT code, 9 runs (105 to 122 atoms): 175 to 1,490 s each on 16 vCPUs (AMD EPYC, Intel Xeon).", "r²SCAN+rVV10 force constants by finite differences in the DFT code, 2 runs (2 to 17 atoms): 75 to 900 s each on 8 vCPUs (Intel Xeon).", "HSE06-D3(BJ) single point, with a search for lower electronic states (122 atoms): 623 s on 16 vCPUs (Intel Xeon).", "ωB97M-V single point, with a search for lower electronic states (122 atoms): 1,000 s on 16 vCPUs (Intel Xeon)."]}